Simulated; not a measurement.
{"formula": "Gd5Lu3O12", "space_group": "I2_12_12_1", "property": "relaxed structure and formation energy", "method": {"name": "r²SCAN", "program": "dft", "known_error": "On oxides and halides in our tests, it missed measured formation enthalpies by 0.07 eV per atom and volumes by 1% on average. Its competing phases and elements may have used any of our builds. Put on one zero, their energies agreed within 0.13 meV per atom in nine of ten, but about one magnetic run in fifty ended in another state."}, "notes": ["A learned potential took the relaxation's first steps, and DFT finished it. No distortion of lower symmetry was looked for, except any that an order of spins or orbitals brings, so the crystal may be unstable against one.", "The hull is built from a list of measured and predicted phases of these elements, in the same method. Most of those were relaxed by a learned potential and then loosely by DFT, which in a few left the potential's cell as it was.", "A label such as Gd1 counts that element's sites, in the structure's order.", "The formation energy is relative to ferromagnetic hcp Gd, hcp Lu (ferromagnetic in r²SCAN, unlike the real metal; the moments lower that metal by about 25 meV per Lu atom) and O₂ molecules.", "Our list of phases has no other structure of this formula, so none was compared.", "The gap in r²SCAN is typically 20 to 30% too narrow, by our tests.", "r²SCAN can choose the wrong magnetic order, or give one to a crystal that really has none."], "caution": "Some of these results are doubtful; see the notes after them.", "values": {"formation_energy_eV_per_atom": -3.764, "energy_above_hull_meV_per_atom": 9, "cohesive_energy_eV_per_atom": 7.12, "band_gap_eV": 3.78, "gap_is_direct": false, "least_direct_gap_eV": 3.81, "density_g_per_cm3": 8.3, "volume_Å3_per_atom": 15.04, "magnetic_order": "ferrimagnetic", "kind_of_order_is_decided_in_this_method": false, "net_moment_μB_per_formula_unit": 7.0, "dimensions_of_bonding": 3, "is_polar": false, "nearest_neighbours_Å": {"Lu–O": 2.22, "Gd–O": 2.27}, "neighbours": {"Gd1, Gd2, Gd3, Gd4 and Gd5": "6 O at 2.27 to 2.37 Å", "Lu1 and Lu2": "6 O at 2.22 to 2.31 Å", "O1 and O3": "2 Lu at 2.22 to 2.27 Å and 2 Gd at 2.28 to 2.37 Å", "O2, O4 and O6": "1 Lu at 2.24 to 2.25 Å and 3 Gd at 2.27 to 2.36 Å", "O5": "2 Lu at 2.23 and 2.31 Å and 2 Gd at 2.28 and 2.29 Å"}, "shortest_distances_of_other_pairs_Å": {"Lu–Lu": 3.49, "Gd–Lu": 3.5, "Gd–Gd": 3.54}, "lowest_mixture_of_other_formulas": [{"formula": "Gd2O3", "space_group": "Ia-3", "share_of_atoms": 0.625, "formation_energy_eV_per_atom": -3.722, "structure_is_from": "the Materials Project"}, {"formula": "Lu2O3", "space_group": "Ia-3", "share_of_atoms": 0.375, "formation_energy_eV_per_atom": -3.86, "structure_is_from": "the Materials Project"}], "energy_above_that_mixture_meV_per_atom": 9}, "structure": {"cell": {"a": 10.626, "b": 10.629, "c": 10.655}, "sites": [["Gd", "4a", 0.0332, 0, 0.25], ["Gd", "4b", 0.25, 0.4687, 0], ["Gd", "4b", 0.25, 0.9666, 0], ["Gd", "4c", 0, 0.25, 0.0314], ["Gd", "4c", 0, 0.25, 0.5353], ["Lu", "4a", 0.5344, 0, 0.25], ["Lu", "8d", 0.2475, 0.2498, 0.7514], ["O", "8d", 0.1081, 0.3505, 0.876], ["O", "8d", 0.1137, 0.1558, 0.3782], ["O", "8d", 0.1181, 0.1088, 0.6575], ["O", "8d", 0.1226, 0.3877, 0.1541], ["O", "8d", 0.1534, 0.379, 0.6152], ["O", "8d", 0.155, 0.1223, 0.1116]], "relaxed_in": "r²SCAN", "before_relaxation": {"source": "a guess, made by putting other elements into another crystal's structure, and relaxing or resizing it with learned potentials", "space_group": "I2_12_12_1", "cell": {"a": 10.587, "b": 10.591, "c": 10.612}, "sites": [["Gd", "4a", 0.0336, 0, 0.25], ["Gd", "4b", 0.25, 0.4687, 0], ["Gd", "4b", 0.25, 0.9664, 0], ["Gd", "4c", 0, 0.25, 0.0315], ["Gd", "4c", 0, 0.25, 0.5358], ["Lu", "4a", 0.5347, 0, 0.25], ["Lu", "8d", 0.2471, 0.2501, 0.7515], ["O", "8d", 0.1081, 0.3507, 0.8751], ["O", "8d", 0.1147, 0.1569, 0.3778], ["O", "8d", 0.1177, 0.1088, 0.6589], ["O", "8d", 0.123, 0.3871, 0.1551], ["O", "8d", 0.1536, 0.3792, 0.6166], ["O", "8d", 0.1561, 0.123, 0.112]]}}, "notes_on_the_results": {"notes": ["Through its 6 O, Gd1 shares edges with 4 Gd and 2 Lu, and corners with 4 Gd (Gd–O–Gd 123 to 124°) and 2 Lu. Through their 6 O, Gd2 and Gd5 each share edges with 2 Gd and 4 Lu, and corners with 4 Gd (Gd–O–Gd 123 to 124°) and 2 Lu. Through their 6 O, Gd3 and Gd4 each share edges with 4 Gd and 2 Lu, and corners with 2 Gd (Gd–O–Gd 124°) and 4 Lu. Through its 6 O, Lu1 shares edges with 4 Gd and 2 Lu, and corners with 4 Gd and 2 Lu (Lu–O–Lu 126°). Through its 6 O, Lu2 shares edges with 5 Gd and 1 Lu, and corners with 5 Gd and 1 Lu (Lu–O–Lu 126°).", "The relaxed crystal is itself among the listed phases, one built by analogy with a form of Gd₅Y₃O₁₂.", "The magnetic order is undecided, since the lowest states are too close to rank with confidence.", "The band gap runs from the top of the valence bands at Γ in the majority spin to the bottom of the conduction bands at Γ in the other. The least direct gap within one spin lies at Γ."]}, "run_times": {"relaxation_and_ground_state": ["The learned potential PET-OMat, first guess at the structure, which DFT may not use (40 atoms): 8 s on 4 vCPUs (AMD EPYC).", "r²SCAN single point, 91 runs (spin-polarised): from 15 s (40 atoms, 16 k-points, light settings) to 2.8 min (80 atoms, 36 k-points) on 16 vCPUs, summing to 48 min.", "r²SCAN relaxation (40 atoms, 3×3×3 k-mesh, spin-polarised, 6 steps): 64 s on 16 vCPUs (AMD EPYC).", "r²SCAN single point with band energies, 2 runs (40 atoms, 72 k-points, spin-polarised): 84 s (bands at 4 k-points) and 2.5 min (bands at 38 k-points) on 16 vCPUs (AMD EPYC).", "Together these used 14 vCPU-hours."]}}